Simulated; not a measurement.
{"formula": "Sc4Rh2CuGa", "space_group": "R-3m", "property": "electric field gradients and quadrupole couplings", "method": {"name": "r²SCAN", "program": "dft", "known_error": "In our tests on 74 crystals, 83 quadrupole couplings of various elements lay typically 10% from the measured ones, and within 25% four times in five, though small ones can be far off."}, "notes": ["The gradients are for atoms at rest. Vzz is the tensor's principal value of largest size. A coupling is the size of eQVzz/h, for the isotope's tabulated quadrupole moment Q (Stone, IAEA, INDC(NDS)-0833, 2021). A site's number counts its element's sites in the structure's order."], "caution": "Some of these results are doubtful; see the notes after them.", "structure": {"cell": {"a": 4.598, "c": 22.569}, "sites": [["Sc", "6c", 0, 0, 0.1223], ["Sc", "6c", 0, 0, 0.3727], ["Rh", "6c", 0, 0, 0.2496], ["Cu", "3a", 0, 0, 0], ["Ga", "3b", 0, 0, 0.5]], "relaxed_in": "r²SCAN", "starting_structure": "a calculated one from the Alexandria database"}, "values": {"sites": {"Sc1": {"Vzz_1e21_V_per_m2": 0.11, "asymmetry": 0.0, "isotope": "45Sc", "quadrupole_coupling_size_MHz": 0.573, "highest_NQR_line_MHz": 0.123}, "Sc2": {"Vzz_1e21_V_per_m2": -0.07, "asymmetry": 0.0, "isotope": "45Sc", "quadrupole_coupling_size_MHz": 0.365, "highest_NQR_line_MHz": 0.078}, "Rh": {"Vzz_1e21_V_per_m2": -0.06, "asymmetry": 0.0}, "Cu": {"Vzz_1e21_V_per_m2": 0.14, "asymmetry": 0.0, "Vzz_axis": "along c (towards a neighbouring Sc)", "isotope": "63Cu", "quadrupole_coupling_size_MHz": 0.768, "highest_NQR_line_MHz": 0.384}, "Ga": {"Vzz_1e21_V_per_m2": 0.01}}}, "ground_state": {"method": "r²SCAN", "program": "dft", "energy_above_hull_meV_per_atom": 46, "magnetic_order": "none"}, "notes_on_the_results": {"notes": ["At Cu, a coarser mesh of k-points changes the gradient by 6%.", "By Löwdin's projections, Cu's d orbitals hold 9.70 electrons, and dxy + dx²−y² − (dxz + dyz)/2 − dz² is 0.00, with z along the axis of Vzz. These counts move charge from anions to cations, so they compare only between sites with like neighbours, and to about 0.03 electron. A positive imbalance makes Vzz more positive, but uneven p orbitals, which aren't counted, often outweigh it.", "At Sc1, Sc2, Rh and Ga, a coarser mesh of k-points may change the gradient by up to a quarter, or by 0.04 × 10²¹ V/m² where it is small.", "At Ga the asymmetry comes out as 0.00, and 69Ga's coupling and highest NQR line as 0.044 and 0.022 MHz. Only Vzz is given as a value, and it shows only that the gradient is near zero, since in a metal so small a one may be mostly the k-mesh's noise."]}, "run_times": {"this_property": ["r²SCAN single point with electric field gradients (8 atoms, 2,916 k-points): 17 s on 16 vCPUs (AMD EPYC).", "r²SCAN single point with electric field gradients (8 atoms, 1,372 k-points): 25 s on 4 vCPUs (AMD EPYC).", "r²SCAN single point (8 atoms, 864 k-points): 27 s on 4 vCPUs (AMD EPYC).", "Together these used 8.0 vCPU-minutes."]}}